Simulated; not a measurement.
{"formula": "Dy5Tl3", "space_group": "P6_3/mcm", "property": "magnetic ground state among collinear orders", "method": {"name": "r²SCAN", "program": "our DFT code", "known_error": "On metals with no moment on V to Ni or in an f shell in our tests, it told rightly whether a magnet has a net moment or is an antiferromagnet in 4 of 7, gave moments to 7 of 18 that have no magnetic order, and made weak magnets' moments several times too large. Its competing phases and elements may have used one too. Put on one zero, their energies agreed within 0.13 meV per atom in nine of ten, but about one magnetic run in fifty ended in another state."}, "notes": ["The values leave out spin–orbit coupling.", "Dy is calculated as trivalent, with its 4f electrons held in the core, so their moment and levels are left out. Its PAW file is pslibrary's, regenerated with an added f projector that was set by agreement with VASP.", "The ground state's values with spin–orbit coupling are our DFT code's without it, plus the changes that VASP finds in r²SCAN, since our DFT code can't add it with our PAW files that hold 4f electrons in the core."], "structure": {"cell": {"a": 8.959, "c": 6.639}, "sites": [["Dy", "4d", "1/3", "2/3", 0], ["Dy", "6g", 0.2367, 0, 0.25], ["Tl", "6g", 0.5976, 0, 0.25]], "relaxed_in": "r²SCAN", "starting_structure": "a calculated one from the Materials Project"}, "values": {"magnetic_order_without_4f_moments": "none", "kind_of_order_is_decided_in_this_method": true, "net_moment_without_4f_moments_μB_per_formula_unit": 0.0}, "ground_state": {"method": "r²SCAN", "program": "our DFT code", "energy_above_hull_meV_per_atom": 15}, "notes_on_the_results": {"notes": ["No lower state came from starting with parallel or opposed spins.", "Its lanthanide's own metal may have a lower magnetic order or stacking than we have counted, which could raise the energy above the hull slightly.", "In r²SCAN the crystal came out without moments, but a metal with much Dy can have a lower state with weak 5d moments, as the element has. Its formation energy, and any height above the hull, would then be slightly too high."]}}